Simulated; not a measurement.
{"step": "RuHCl(CO)3* + H* → RuCl(CO)3* + H2*", "face": "RuAl(110)", "about": "Part of a network of reactions for the thermal atomic layer deposition of RuAl on itself. The slab was cut from the crystal at rev-vdW-DF2's lattice (a = 2.993 Å), and is 6.3 Å thick, with its lowest 50% of atoms held and Al and Ru outermost. In rev-vdW-DF2 its surface energy is 42% above that of the lowest face that was tried, (100), at chemical potentials midway between those of the film's equilibria with its two neighbouring solids. In rev-vdW-DF2's tests of this slab with Cl, CO and an adatom, a finer k-mesh than the energies' moved an energy of adsorption by up to 0.007 eV (0.4%), a wider cell (where the site was the same) by 0.01 eV (0.6%), and more held layers by 0.05 eV (2.7%), where the percentages are of those energies' mean size. The clean slab has no moment in rev-vdW-DF2, but r²SCAN+rVV10 has a magnetic state that is 1 meV an atom lower, which isn't used.", "method": "Plane-wave PAW DFT in our DFT code. rev-vdW-DF2 made the structures and vibrations, from starts that learned potentials proposed, and r²SCAN+rVV10, optB88-vdW and RPBE are single points on those structures. optB88-vdW is close kin to rev-vdW-DF2, so their agreement shows little, and RPBE has no dispersion, so it binds large fragments too weakly. A star marks what is adsorbed. Each fragment is alone in its cell on a clean face, where a film that grows is crowded and rough. Energies are electronic, with no zero-point energy unless they say so. The slab is Al32Ru32, with its lowest 32 atoms held, in a cell of 1.01 nm² by 25 Å, with a dipole correction. Its k-mesh is 2×2 shifted for structures and 3×3 for energies, which are extrapolated from a Gaussian smearing of 0.2 eV. Each energy had a search for lower electronic states. rev-vdW-DF2's also tested for a magnet, and the other methods have spin only where it found one. Wavenumbers are with the slab held still, so by the reduced mass the stretch of a bond to one of its atoms is too low, by up to about half where that atom is much the lighter. Reactants and products are each at their lowest found, and apart, from runs that aren't among those timed here. For a metal complex that any cycle doses, a whole silane, H2, O2, O3 and N2O, that is only among the forms in which it lands from the gas. Atoms count as bonded within 1.22 times the sum of their covalent radii plus 0.1 Å, and hollows of different stacking aren't told apart.", "search": "The learned potential PET-MAD began 36 scans and 80 guesses with the bonds half made, and refined the lowest. Another learned potential climbed from 32 copies of the lowest tops. DFT tried 1 of the lowest paths, and a lower one may exist. Moves between sites and conformers are taken to be faster than the step. One calculator jumped between all these structures, which is the likely cause of any warning on its trajectory's energy.", "known_errors": ["Against 15 barriers of small molecules on Ru, Rh, Ir and NiAl, derived from measurements (three are those of functionals that match molecular beams, one of them RPBE), the mean absolute error was 0.41 eV (46% of the mean size) in rev-vdW-DF2, 0.50 (55%) in r²SCAN+rVV10, 0.35 (39%) in optB88-vdW and 0.16 (18%) in RPBE. On average rev-vdW-DF2 put the 7 from the gas 0.56 eV (77%) too low, the 5 splittings on the surface 0.29 eV (31%) too low and the 3 recombinations 0.28 eV (22%) too high. In rev-vdW-DF2, 29 differences between them of over 0.2 eV (0.87 on average) were 58% off, and 86% had the right sign. So rev-vdW-DF2 missed our pass mark (0.2 eV and 25%, with differences under 50% off and 85% right in sign). RPBE met it. Trends between faces are barely tested. No measured case had a halogen, a precursor or a large ligand, or was on Mo or a silicide.", "In all 26 whole reactions that were checked against tabulated enthalpies (of metal halides, carbonyls and RuO₄), all four methods put the way from the gaseous precursor to the film too far uphill, by a mean 1.6 to 1.9 eV a molecule (47% to 57% of the mean size). Their spread doesn't show this error, and how it's shared among the steps is unknown.", "A random 162 steps were searched again on PET-MAD alone, about three times as hard and from another seed. In rev-vdW-DF2 its top was over 0.1 eV lower (about 14% of a typical barrier) in 24, and that much higher in 11. Only 10 of the lower ones were converged saddles that lead to the products, and those were at most 0.5 eV lower.", "As a test of the program alone, VASP made r²SCAN+rVV10 single points on the same structures for 1099 steps of smaller fragments without spin. Its barriers differed from our DFT code's by a mean 0.004 eV (0.6% of their mean size), and by at most 0.03."], "outcome": "On the lowest proposed path DFT couldn't converge this step's saddle, so the barrier is only an estimate, which may be too high or too low. The top is no stationary point: DFT relaxed it with its reacting coordinates held where PET-MAD's path was highest, and with springs on any other bond within the adsorbate that was about to part. ", "reaction_energy_eV": {"rev-vdW-DF2": -0.03, "r²SCAN+rVV10": 0.03, "optB88-vdW": -0.02, "RPBE": -0.07, "range": "0.10 eV, of values near zero (0.06 eV without RPBE)", "signs": "too near zero to tell"}, "in_rev-vdW-DF2": {"apart": {"RuHCl(CO)3*": "Ru to 2 Al and 2 Ru; C to 1 Al and 2 Ru (×3); O to 1 Ru (×2); Cl to 2 Ru", "H*": "H to 2 Ru", "RuCl(CO)3*": "Ru to 2 Al and 2 Ru; C to 1 Al and 2 Ru (×3); O to 1 Ru (×2); Cl to 2 Ru", "H2*": "H to 1 Ru (×2)"}, "at_the_top": {"bonds_to_the_slab_Å": {"Ru1–Al(s)": [2.51, 2.71], "Ru1–Ru(s)": [2.76, 2.89], "C2–Ru(s)": [2.06, 2.53], "C2–Al(s)": [2.45], "O3–Ru(s)": [2.23], "C4–Ru(s)": [2.06, 2.29], "C4–Al(s)": [2.42], "O5–Ru(s)": [2.25], "Cl8–Ru(s)": [2.41], "H9–Al(s)": [1.85], "H9–Ru(s)": [1.87, 1.94], "H10–Ru(s)": [1.8, 1.93], "H10–Al(s)": [1.84]}, "own_bonds_Å": {"Ru1–C2": 2.04, "C2–O3": 1.23, "Ru1–C4": 2.09, "C4–O5": 1.23, "Ru1–C6": 1.9, "C6–O7": 1.15, "Ru1–Cl8": 2.51}, "bader_charge_e": -2.49, "bader_charges_e": {"Ru1": 0.21, "C2": 0.41, "O3": -1.08, "C4": 0.39, "O5": -1.06, "C6": 0.93, "O7": -1.09, "Cl8": -0.44}, "work_function_eV": {"clean": 4.91, "with_it": 5.7}, "d_band_centre_of_the_bonded_atoms_when_clean_eV": -0.83, "largest_move_of_a_slab_atom_Å": 0.23}}, "run_times": ["a search for a fragment's poses with the learned potential PET-MAD (73 atoms): 568 s on 16 vCPUs (Intel Xeon).", "a search for a step's saddles with the learned potential PET-MAD (74 atoms): 1,978 s on 16 vCPUs (Intel Xeon).", "rev-vdW-DF2 search for a saddle and its ends in our DFT code, with the learned potential PET-MAD choosing the steps (74 atoms): 1,873 s on 16 vCPUs (AMD EPYC).", "rev-vdW-DF2 relaxation of a slab in our DFT code (64 atoms): 22 s on 16 vCPUs (AMD EPYC).", "rev-vdW-DF2 single point on a slab in our DFT code, with a search for lower electronic states, 3 runs (64 to 74 atoms): 15 to 615 s each on 16 vCPUs (AMD EPYC, Intel Xeon).", "r²SCAN+rVV10 single point on a slab in our DFT code, with a search for lower electronic states, 2 runs (64 to 74 atoms): 202 to 373 s each on 16 vCPUs (Intel Xeon).", "optB88-vdW single point on a slab in our DFT code, with a search for lower electronic states, 2 runs (64 to 74 atoms): 29 to 33 s each on 16 vCPUs (AMD EPYC).", "RPBE single point on a slab in our DFT code, with a search for lower electronic states, 2 runs (64 to 74 atoms): 24 to 26 s each on 16 vCPUs (AMD EPYC).", "searches for saddles and their ends with a learned potential, and not DFT (74 atoms): 35 s on one shared H100.", "rev-vdW-DF2 force constants of an adsorbate by finite differences in our DFT code, 2 runs (74 atoms): 275 to 448 s each on 16 vCPUs (AMD EPYC, Intel Xeon)."]}